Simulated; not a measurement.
{"formula": "SrTiO3", "space_group": "Pm-3m", "property": "the optical frequencies, with the atoms that move in each", "method": {"name": "lattice dynamics at Γ, starting from the crystal as relaxed in rVV10", "program": "VASP 6.6.1", "run_in": "rVV10", "as_run": ["VASP calculated the vibrations at Γ from displacements in rVV10, for the relaxed crystal."], "in_general": "The harmonic frequencies at the zone centre of the primitive cell are calculated in the ground state's own method and magnetic order, for a metal or an insulator. They leave out the longitudinal shift, anharmonicity and the rest of the zone, so they can't show that a crystal is stable. Against 15 or more crystals' measurements, r²SCAN's and HSE06's highest frequency was typically 2 or 3% off, more if soft. Our DFT code gives the force constants, or VASP the forces on displaced atoms, from which our own scripts take them. The scripts impose the crystal's symmetry and the acoustic sum rule, and find the modes."}, "notes": ["VASP calculated the vibrations at Γ from displacements in rVV10, for the relaxed crystal."], "caution": "Some of these results are doubtful; see the notes after them.", "structure": {"cell": {"a": 3.947}, "sites": [["Sr", "1a", 0, 0, 0], ["Ti", "1b", 0.5, 0.5, 0.5], ["O", "3c", 0, 0.5, 0.5]], "relaxed_in": "rVV10", "starting_structure": "a measured one from the Crystallography Open Database"}, "values": {"lowest_optical_vibration_at_Γ_in_cm⁻¹": -93, "highest_vibration_at_Γ_without_the_longitudinal_shift_in_cm⁻¹": 521}, "notes_on_the_results": {"notes": ["Optical vibrations at Γ in cm⁻¹, each with the element that has the largest share of its kinetic energy: 93i (×3, 68% O), 157 (×3, 47% Sr), 233 (×3, 100% O), 521 (×3, 100% O). In a polar crystal these are the transverse frequencies.", "An imaginary frequency means that in rVV10 the crystal would distort along that vibration. Moving the atoms along the vibration at 93i cm⁻¹ would lower the space group to P4mm, R3m or Amm2, or further, depending on how its components are combined.", "With an imaginary vibration, no element's frequency in step with its copies is given, nor the root mean square of all."], "on_the_method": {"caveats": ["An imaginary frequency means that in rVV10 the crystal would distort along that vibration."]}}, "run_times": {"this_calculation": ["VASP, rVV10 forces in one displaced cell for Γ phonons, 4 runs (5 atoms, 256 k-points): 38 to 52 s each on 16 vCPUs (AMD EPYC), summing to 3.0 min."]}}